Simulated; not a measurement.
{"formula": "K2BiWO4(PO4)", "space_group": "Ibca", "property": "effective masses", "method": {"name": "r²SCAN without spin–orbit coupling or phonons, as the bare bands' conductivity masses, averaged over each edge's carriers at 300 K", "program": "The DFT code and BoltzTraP2 26.3.1", "known_error": "Without spin–orbit coupling, masses in compounds of Tl, Pb, Bi, Po or At can be far off, and in our tests on two lead chalcogenides were about four times the measured ones or more."}, "notes": ["A carrier's mass is the harmonic mean over directions.", "The distance to the next band is the least at one k-point, among the states within 0.1 eV of the edge.", "Spin–orbit coupling on its heavy atoms can change the masses markedly.", "Values are capped at 50 mₑ. A heavier mass is only rough, and the interpolation's noise can make it far too light.", "Coordinates of k are in the reciprocal axes of the conventional cell.", "The remaining notes are on the crystal's structure and ground state.", "With spin–orbit coupling a gap in r²SCAN is usually too narrow, so it needn't be nearer the real one than the gap without."], "caution": "Some of these results are doubtful; see the notes after them.", "structure": {"cell": {"a": 7.059, "b": 12.482, "c": 19.764}, "sites": [["K", "16f", 0.0318, 0.0788, 0.1557], ["Bi", "8d", 0.25, 0.3297, 0], ["W", "8e", 0, 0.25, 0.3316], ["P", "8d", 0.25, 0.0726, 0], ["O", "16f", 0.0599, 0.1379, 0.7813], ["O", "16f", 0.0811, 0.15, 0.0111], ["O", "16f", 0.2037, 0.2178, 0.3825], ["O", "16f", 0.2232, 0.0004, 0.5618]], "relaxed_in": "r²SCAN", "starting_structure": "a measured one from the Crystallography Open Database"}, "values": {"electron_mass_mₑ": 2.7, "electron_masses_by_direction_mₑ": {"along a": 1.5, "along b": 2.3, "along c": "over 50"}, "electron_density_of_states_mass_mₑ": 3.7, "effective_density_of_conduction_states_at_300_K_per_cm3": 1.8e+20, "conduction_bottom_at": "zone-boundary point k = (0, 0, 1)", "distance_to_the_next_conduction_band_eV": 0.01, "hole_mass_mₑ": 2.4, "hole_masses_by_direction_mₑ": {"along a": 0.82, "along b": 19, "along c": "over 50"}, "hole_density_of_states_mass_mₑ": 9.5, "effective_density_of_valence_states_at_300_K_per_cm3": 7.4e+20, "valence_top_at": "near k = (0.45, 0.04, 0.05)", "distance_to_the_next_valence_band_eV": 0.0}, "ground_state": {"method": "r²SCAN", "program": "dft", "energy_above_hull_meV_per_atom": 1, "magnetic_order": "none"}, "notes_on_the_results": {"notes": ["Electrons, whose edge lies at the zone-boundary point k = (0, 0, 1): 1.46 mₑ along a, 2.28 along b and 760 along c, with a harmonic mean of 2.67. Their density-of-states mass, with all bands and valleys, is 3.69 mₑ. At the edge's own wavevector, the next band lies 0.19 eV higher. Among the states within 0.1 eV of the edge, that vertical distance falls to about 0.01 eV.", "Holes, whose edge lies at a point near k = (0.45, 0.04, 0.05): 0.82 mₑ along a, 19.0 along b and 600 along c, with a harmonic mean of 2.36. Their density-of-states mass, with all bands and valleys, is 9.50 mₑ. At the edge's own wavevector, the next band lies 0.04 eV lower. Among the states within 0.1 eV of the edge, that vertical distance falls to zero.", "HSE06 puts the conduction bottom at Γ, so the electrons' masses may differ from these.", "With spin–orbit coupling the conduction bottom is at Γ, so the electrons' masses may differ from these.", "The remaining notes are on the crystal's structure and ground state.", "The ground state's band edges weren't searched for again with spin–orbit coupling, so its gap with that may be too wide.", "Without spin–orbit coupling, a wide gap in r²SCAN of an oxide of Bi is typically within about 10% of the measured edge of absorption."]}, "run_times": {"this_property": ["r²SCAN single point with band energies, 7 runs (52 atoms, 16 k-points): from 11 s (bands at 2 k-points) to 4.3 min (bands at 320 k-points) on 16 vCPUs (AMD EPYC), summing to 11 min.", "BoltzTraP2, band interpolation and Boltzmann transport (52 atoms, 10 bands, 614 irreducible k-points): 9 s on 4 vCPUs (Intel Xeon).", "Together these used 2.9 vCPU-hours."]}}